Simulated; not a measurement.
{"property": "energy of a planar fault", "host": "CdSe", "host_structure": "wurtzite", "fault": "I3 (T2) stacking fault on (0 0 0 1)", "series": ["The I3 (T2) stacking fault on (0 0 0 1) in wurtzite crystals", "Planar faults in wurtzite CdSe"], "definition": "The energy is the excess over the perfect crystal, for each unit of the fault's area. A negative energy means that the faulted crystal lies below the perfect one.", "method": "r²SCAN, with plane waves and PAW, in a periodic cell of 32 atoms with no vacuum, and one fault in its 57 Å. The stacking defines the structure, so none was searched for. The atoms and the cell relaxed along the normal, keeping the threefold symmetry. The plane waves faded out smoothly about a cutoff of 450 eV, with Gaussian smearing of 0.01 eV, and energies are taken to zero width. It was relaxed on 6×6×1 k-points, and its energy is on 11×11×1. The DFT code's search for lower electronic states ran on each final structure, and included magnetic ones. HSE06, PBEsol and LDA repeated it as single points on r²SCAN's structures, at 300, 300 and 300 eV. The structures were scaled by 0.992 for PBEsol and 0.980 for LDA, which brings the pure host to that functional's own volume. HSE06 took the coarser mesh, and its energies add r²SCAN's change from that to the finer one. TASK gave band edges alone. There is no spin–orbit coupling, and no vibration or temperature. Neighbours are listed out to 3.24 Å, or to 1.22 times the nearest one's distance if that is more.", "known_errors": "Against measured intrinsic, I2 and single Shockley faults in 20 semiconductors, the median error was 10% (6 mJ/m²) in r²SCAN, 11% in HSE06, 18% in PBEsol and 29% in LDA. r²SCAN missed by a factor of 1.7 to 4.6 in ZnO, where it was low, and in GaN, InN, BeO, ZnS and ZnSe, where it was high. Other stackings' energies weren't checked. Cells half as long again moved 14 faults' energies by 1.2 mJ/m² (0.5%) on average, and at most by 9 (2.5%).", "fault_energy_mJ_per_m2": {"r2SCAN": 1.2, "HSE06": 0.8, "PBEsol": -3.1, "LDA": -6.1}, "agreement": "A method is within 2 of zero, so the sign is unsure. They span 7.3, or 261% of their mean size.", "band_edges": {"about": "These are one-electron levels of the repeated cell, with no exciton. Each shift is from the perfect crystal's edge, aligned by the atoms' potentials midway between faults, and a narrowing over the gap means that the bands overlap. r²SCAN looked for the edges at the crystal's valleys and along lines of the plane's zone, and the other functionals took its best k-points, which are in the cell's first two reciprocal vectors. A share is a level's within 10 Å of a fault's middle, where 38% of the atoms lie. A level that the fault binds weakly or repels depends on the faults' spacing, and on the field that their steps of potential leave between them. A shift away from the gap comes from the repetition, and a lone fault has none. Against 12 measured falls of an exciton's energy at stacking faults, HSE06's narrowing had a median error of 23% (0.03 eV). It was within 15% for six of seven faults in 4H-SiC and 78% too large for the (4,1) fault, and 31 to 52% too small in GaN, ZnO and GaAs. Other boundaries' levels weren't checked. Cells half as long again moved five narrowings by 0.02 eV (14%) on average, and more than doubled 3C-SiC's, which is polar.", "HSE06": {"perfect_gap_eV": 1.547, "narrowing_eV": 0.013, "last_filled_level": {"shift_eV": 0.003, "share_near_a_fault": 0.37, "k_in_the_plane": [0.0, 0.0]}, "first_empty_level": {"shift_eV": -0.01, "share_near_a_fault": 0.41, "k_in_the_plane": [0.0, 0.0]}}, "r2SCAN": {"perfect_gap_eV": 1.111, "narrowing_eV": 0.014, "last_filled_level": {"shift_eV": 0.003, "share_near_a_fault": 0.37, "k_in_the_plane": [0.0, 0.0]}, "first_empty_level": {"shift_eV": -0.011, "share_near_a_fault": 0.41, "k_in_the_plane": [0.0, 0.0]}}, "TASK": {"perfect_gap_eV": 2.112, "narrowing_eV": 0.019, "last_filled_level": {"shift_eV": 0.005, "share_near_a_fault": 0.39, "k_in_the_plane": [0.0, 0.0]}, "first_empty_level": {"shift_eV": -0.014, "share_near_a_fault": 0.43, "k_in_the_plane": [0.0, 0.0]}}, "agreement_on_the_narrowing": "The methods agree on the sign. They span 0.006, or 39% of their mean size."}, "rise_in_an_electron's_potential_energy_across_the_fault_towards_the_cation_face_eV": {"r2SCAN": -0.054, "HSE06": -0.056, "PBEsol": -0.043, "LDA": -0.037}, "at_the_fault_r2SCAN": {"energy_for_each_cell_of_the_plane_meV": 1.2, "area_of_that_cell_ang2": 16.31, "on_the_coarser_mesh_mJ_per_m2": 1.5, "expansion_along_the_normal_ang": 0.003, "before_relaxing_mJ_per_m2": 1.3, "layers_by_cubic_or_hexagonal_stacking": "hhhhhhhchchhhhhh", "nearest_inequivalent_atoms": [{"element": "Cd", "height_ang": -4.87, "stacking": "cubic", "neighbours_ang": "3 Se at 2.654, 1 Se at 2.659", "bader_charge_e": 0.82}, {"element": "Se", "height_ang": -2.21, "stacking": "cubic", "neighbours_ang": "4 Cd at 2.657", "bader_charge_e": -0.82}, {"element": "Cd", "height_ang": -1.33, "stacking": "hexagonal", "neighbours_ang": "4 Se at 2.657", "bader_charge_e": 0.82}, {"element": "Se", "height_ang": 1.33, "stacking": "hexagonal", "neighbours_ang": "3 Cd at 2.654, 1 Cd at 2.660", "bader_charge_e": -0.82}, {"element": "Cd", "height_ang": 2.21, "stacking": "cubic", "neighbours_ang": "3 Se at 2.654, 1 Se at 2.659", "bader_charge_e": 0.82}, {"element": "Se", "height_ang": 4.87, "stacking": "cubic", "neighbours_ang": "4 Cd at 2.657", "bader_charge_e": -0.82}]}, "perfect_crystal_r2SCAN": {"space_group": "P6_3mc (186)", "unstrained_cell_to_which_the_indices_refer": {"a_ang": 4.34, "b_ang": 4.34, "c_ang": 7.078, "alpha": 90.0, "beta": 90.0, "gamma": 120.0}, "bulk_modulus_at_fixed_shape_and_sites_GPa": 51, "unstrained_gap_eV": 1.11, "atoms": [{"element": "Se", "neighbours_ang": "3 Cd at 2.655, 1 Cd at 2.661", "bader_charge_e": -0.83}, {"element": "Cd", "neighbours_ang": "3 Se at 2.655, 1 Se at 2.661", "bader_charge_e": 0.83}]}, "structure_r2SCAN": {"space_group": "P3m1 (156)", "cell_ang": [[4.34, 0.0, 0.0], [2.17, 3.758, 0.0], [0.0, 0.0, 56.628]], "atoms_ang": ["Cd 0.000 0.000 -0.001", "Se 0.000 0.000 2.659", "Cd 2.170 1.253 3.538", "Se 2.170 1.253 6.199", "Cd 0.000 0.000 7.078", "Se 0.000 0.000 9.738", "Cd 2.170 1.253 10.617", "Se 2.170 1.253 13.277", "Cd 0.000 0.000 14.157", "Se 0.000 0.000 16.817", "Cd 2.170 1.253 17.696", "Se 2.170 1.253 20.356", "Cd 0.000 0.000 21.235", "Se 0.000 0.000 23.896", "Cd 2.170 1.253 24.772", "Se 2.170 1.253 27.431", "Cd 4.340 2.506 28.313", "Se 4.340 2.506 30.973", "Cd 2.170 1.253 31.850", "Se 2.170 1.253 34.509", "Cd 0.000 0.000 35.391", "Se 0.000 0.000 38.051", "Cd 2.170 1.253 38.930", "Se 2.170 1.253 41.590", "Cd 0.000 0.000 42.469", "Se 0.000 0.000 45.130", "Cd 2.170 1.253 46.009", "Se 2.170 1.253 48.669", "Cd 0.000 0.000 49.548", "Se 0.000 0.000 52.208", "Cd 2.170 1.253 53.088", "Se 2.170 1.253 55.748"]}, "run_times": ["r²SCAN relaxation of the perfect crystal, in the DFT code (4 atoms): 20 s on 8 vCPUs (AMD EPYC).", "r²SCAN relaxation of a fault, with single points of it and of the perfect crystal, in the DFT code (32 atoms): 461 s on 16 vCPUs (Intel Xeon).", "HSE06 single points on r²SCAN's structures, in the DFT code (32 atoms): 1,109 s on 16 vCPUs (Intel Xeon).", "PBEsol search for the perfect crystal's volume, in the DFT code (4 atoms): 10 s on 8 vCPUs (Intel Xeon).", "PBEsol single points on r²SCAN's structures, in the DFT code (32 atoms): 94 s on 16 vCPUs (AMD EPYC 9755).", "LDA search for the perfect crystal's volume, in the DFT code (4 atoms): 13 s on 8 vCPUs (Intel Xeon).", "LDA single points on r²SCAN's structures, in the DFT code (32 atoms): 88 s on 16 vCPUs (AMD EPYC).", "TASK single points on r²SCAN's structures, in the DFT code (32 atoms): 217 s on 16 vCPUs (Intel Xeon)."]}